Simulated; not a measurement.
{"step": "CHCHCHCHC* → CHCHCH* + CHC*", "face": "NiAl(110)", "about": "Part of a network of reactions for the thermal atomic layer deposition of NiAl on itself. The slab was cut from the crystal at rev-vdW-DF2's lattice (a = 2.881 Å), and is 6.2 Å thick, with its lowest 50% of atoms held and Al and Ni outermost. In rev-vdW-DF2 it had the lowest surface energy of 8 endings of 5 low-index faces that aren't polar, each in its smallest cell, at chemical potentials midway between those of the film's equilibria with its two neighbouring solids. In rev-vdW-DF2's tests of this slab with Cl, CO and an adatom, a finer k-mesh than the energies' moved an energy of adsorption by up to 0.02 eV (1.2%), a wider cell (where the site was the same) by 0.01 eV (1.1%), and more held layers by 0.04 eV (2.9%), where the percentages are of those energies' mean size.", "method": "Plane-wave PAW DFT in our DFT code. rev-vdW-DF2 made the structures and vibrations, from starts that learned potentials proposed, and r²SCAN+rVV10, optB88-vdW and RPBE are single points on those structures. optB88-vdW is close kin to rev-vdW-DF2, so their agreement shows little, and RPBE has no dispersion, so it binds large fragments too weakly. A star marks what is adsorbed. Each fragment is alone in its cell on a clean face, where a film that grows is crowded and rough. Energies are electronic, with no zero-point energy unless they say so. The slab is Al32Ni32, with its lowest 32 atoms held, in a cell of 0.94 nm² by 22.5 Å, with a dipole correction. Its k-mesh is 2×2 shifted for structures and 3×3 for energies, which are extrapolated from a Gaussian smearing of 0.2 eV. Each energy had a search for lower electronic states. rev-vdW-DF2's also tested for a magnet, and the other methods have spin only where it found one. Wavenumbers are with the slab held still, so by the reduced mass the stretch of a bond to one of its atoms is too low, by up to about half where that atom is much the lighter. Reactants and products are each at their lowest found, and apart, from runs that aren't among those timed here. Atoms count as bonded within 1.22 times the sum of their covalent radii plus 0.1 Å, and hollows of different stacking aren't told apart.", "search": "The learned potential PET-MAD began 18 scans and 40 guesses with the bonds half made, and refined the lowest, which it also tried at 24 other places. Another learned potential climbed from 32 copies of the lowest tops. DFT tried 4 of the lowest paths, and a lower one may exist. Moves between sites and conformers are taken to be faster than the step. One calculator jumped between all these structures, which is the likely cause of any warning on its trajectory's energy.", "known_errors": ["Against 15 barriers of small molecules on Ru, Rh, Ir and NiAl, derived from measurements (three are those of functionals that match molecular beams, one of them RPBE), the mean absolute error was 0.41 eV (46% of the mean size) in rev-vdW-DF2, 0.50 (55%) in r²SCAN+rVV10, 0.35 (39%) in optB88-vdW and 0.16 (18%) in RPBE. On average rev-vdW-DF2 put the 7 from the gas 0.56 eV (77%) too low, the 5 splittings on the surface 0.29 eV (31%) too low and the 3 recombinations 0.28 eV (22%) too high. In rev-vdW-DF2, 29 differences between them of over 0.2 eV (0.87 on average) were 58% off, and 86% had the right sign. So rev-vdW-DF2 missed our pass mark (0.2 eV and 25%, with differences under 50% off and 85% right in sign). RPBE met it. Trends between faces are barely tested. No measured case had a halogen, a precursor or a large ligand, or was on Mo or a silicide.", "A random 162 steps were searched again on PET-MAD alone, about three times as hard and from another seed. In rev-vdW-DF2 its top was over 0.1 eV lower (about 14% of a typical barrier) in 24, and that much higher in 11. Only 10 of the lower ones were converged saddles that lead to the products, and those were at most 0.5 eV lower.", "As a test of the program alone, VASP made r²SCAN+rVV10 single points on the same structures for 1099 steps of smaller fragments without spin. Its barriers differed from our DFT code's by a mean 0.004 eV (0.6% of their mean size), and by at most 0.03."], "outcome": "The top is a saddle that was converged on DFT's forces, with a negative curvature along its mode. DFT relaxations from its two sides gave the structures before and after it. Those could stop at 0.05 eV/Å, so either may be a shelf and no true minimum.", "top_above_the_reactants_eV": {"rev-vdW-DF2": 1.3, "r²SCAN+rVV10": 1.24, "optB88-vdW": 1.3, "RPBE": 1.55, "range": "0.31 eV, 23% of their mean size (0.06 eV without RPBE)"}, "reaction_energy_eV": {"rev-vdW-DF2": 0.59, "r²SCAN+rVV10": 0.44, "optB88-vdW": 0.56, "RPBE": 0.95, "range": "0.51 eV, 80% of their mean size (0.15 eV without RPBE)", "signs": "agree"}, "rates": {"about": "By transition-state theory, at kT/h over the highest in free energy of the top and the two sides, with no tunnelling, diffusion or count of equivalent paths. Where two fragments meet, a constant is per site, and is to be multiplied by both coverages. The adsorbate's atoms vibrate harmonically on a rigid slab, with imaginary modes and those under 50 cm⁻¹ raised to that, which understates the entropy of what is loosely bound.", "°C": [200, 300, 400], "forward": {"rev-vdW-DF2_zero_point_change_to_the_top_eV": -0.08, "rev-vdW-DF2_prefactor_over_the_top_at_300_°C_per_s": "2.9e+12", "log10_rate_constant_per_s": {"rev-vdW-DF2": [-0.5, 1.8, 3.4], "r²SCAN+rVV10": [0.1, 2.3, 3.9], "optB88-vdW": [-0.6, 1.7, 3.4], "RPBE": [-3.2, -0.4, 1.6], "range": [3.3, 2.7, 2.3], "range_without_RPBE": [0.7, 0.6, 0.5]}}, "backward": {"rev-vdW-DF2_zero_point_change_to_the_top_eV": -0.01, "rev-vdW-DF2_prefactor_over_the_top_at_300_°C_per_s": "5.0e+12", "log10_rate_constant_per_s": {"rev-vdW-DF2": [5.2, 6.6, 7.5], "r²SCAN+rVV10": [4.2, 5.7, 6.7], "optB88-vdW": [4.8, 6.2, 7.2], "RPBE": [6.4, 7.5, 8.3], "range": [2.2, 1.8, 1.6], "range_without_RPBE": [1.0, 0.9, 0.8]}}}, "in_rev-vdW-DF2": {"apart": {"CHCHCHCHC*": "C to 2 Al and 2 Ni; C to 1 Al and 2 Ni; H to 1 Ni", "CHCHCH*": "C to 1 Al and 1 Ni (×2); C to 1 Ni", "CHC*": "C to 1 Al and 2 Ni (×2)"}, "along_the_path": {"before": {"eV_against_the_top_on_the_structures_mesh": -0.89, "parting_C2–C4_Å": 1.5, "bonded": "C to 2 Al and 2 Ni; C to 1 Al and 1 Ni (×2); C to 1 Al"}, "top": {"eV_against_the_top_on_the_structures_mesh": 0.0, "parting_C2–C4_Å": 2.16, "bonded": "C to 2 Al and 2 Ni; C to 1 Al and 1 Ni (×3); C to 1 Ni"}, "after": {"eV_against_the_top_on_the_structures_mesh": -0.56, "parting_C2–C4_Å": 4.13, "bonded": "C to 2 Al and 2 Ni; C to 1 Al and 1 Ni (×3); C to 1 Ni"}}, "at_the_top": {"bonds_to_the_slab_Å": {"C1–Ni(s)": [1.9, 2.06], "C1–Al(s)": [2.08, 2.33], "C2–Ni(s)": [2.04], "C2–Al(s)": [2.25], "C4–Al(s)": [2.0], "C4–Ni(s)": [2.27], "C6–Ni(s)": [2.1], "C8–Al(s)": [1.98], "C8–Ni(s)": [2.16]}, "own_bonds_Å": {"C1–C2": 1.35, "C2–H3": 1.09, "C4–H5": 1.1, "C4–C6": 1.43, "C6–H7": 1.1, "C6–C8": 1.42, "C8–H9": 1.1}, "bader_charge_e": -2.62, "bader_charges_e": {"C1": -0.94, "C2": -0.36, "H3": 0.11, "C4": -0.65, "H5": 0.04, "C6": -0.08, "H7": 0.03, "C8": -0.8, "H9": 0.02}, "work_function_eV": {"clean": 4.89, "with_it": 4.21}, "d_band_centre_of_the_bonded_atoms_when_clean_eV": -1.53, "largest_move_of_a_slab_atom_Å": 0.28, "wavenumbers_cm-1": "310i 154 215 244 313 369 387 401 433 450 462 623 688 752 815 894 935 1013 1075 1195 1258 1336 1380 2915 2984 3002 3116", "structure_Å": "C1 0.00 0.00 0.97; C2 -1.18 -0.26 1.58; H3 -1.50 -0.67 2.53; C4 -2.68 1.29 1.65; H5 -2.29 2.10 2.29; C6 -3.91 0.72 2.07; H7 -4.41 1.15 2.95; C8 -4.46 -0.42 1.43; H9 -5.36 -0.82 1.94; Al(s) -1.72 1.15 -0.10; Al(s) 1.48 -1.15 0.07; Ni(s) 0.78 1.38 -0.08; Ni(s) -1.07 -1.38 -0.12; Ni(s) -4.33 1.27 0.09; Al(s) -3.47 -1.34 -0.01"}}, "run_times": ["a search for a fragment's poses with the learned potential PET-MAD (73 atoms): 516 s on 16 vCPUs (AMD EPYC).", "a search for a step's saddles with the learned potential PET-MAD (73 atoms): 460 s on 16 vCPUs (AMD EPYC).", "rev-vdW-DF2 search for a saddle and its ends in our DFT code, with the learned potential PET-MAD choosing the steps, 2 runs (73 atoms): 313 to 531 s each on 16 vCPUs (AMD EPYC).", "rev-vdW-DF2 relaxation of a slab in our DFT code (64 atoms): 23 s on 16 vCPUs (AMD EPYC).", "rev-vdW-DF2 single point on a slab in our DFT code, with a search for lower electronic states, 3 runs (64 to 73 atoms): 11 to 235 s each on 16 vCPUs (AMD EPYC).", "r²SCAN+rVV10 single point on a slab in our DFT code, with a search for lower electronic states, 2 runs (64 to 73 atoms): 71 to 90 s each on 16 vCPUs (AMD EPYC).", "optB88-vdW single point on a slab in our DFT code, with a search for lower electronic states, 2 runs (64 to 73 atoms): 18 to 43 s each on 16 vCPUs (AMD EPYC).", "RPBE single point on a slab in our DFT code, with a search for lower electronic states, 2 runs (64 to 73 atoms): 17 to 29 s each on 16 vCPUs (AMD EPYC).", "searches for saddles and their ends with a learned potential, and not DFT (73 atoms): 7 s on one shared H100.", "rev-vdW-DF2 force constants of an adsorbate by finite differences in our DFT code, 2 runs (73 atoms): 263 to 386 s each on 16 vCPUs (AMD EPYC)."]}